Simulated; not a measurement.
{"formula": "Ca3LaTl4", "space_group": "R-3m", "property": "optical response and colour of a metal", "method": {"name": "r²SCAN", "program": "dft", "known_error": "In our tests on 21 metals, its reflectance near 633 nm missed the measured one by 4 percentage points in the median, but by 19 to 28 in copper, TiN and AuAl₂, and in an earlier test by 38 in VN."}, "notes": ["The spectrum is that of independent particles, without local fields or spin–orbit coupling. The free electrons' damping isn't calculated, but taken as 0.1 eV. The transitions between bands are smeared by 0.1 eV, and their lifetimes, which would smooth peaks and dips, are left out.", "A reflectance is a flat surface's at normal incidence, and the colour is that of its mirror reflection in daylight. They and ε are means over polarisations. The film is free-standing and has that mean ε, and the sunlight is AM1.5G. The sphere is far smaller than the wavelength, and a value for a range is a mean over photon energy.", "r²SCAN misplaces the f levels of La, so the transitions from or to them are unreliable.", "The lowest plasmon is taken as the first energy at which ε₁ rises through zero with an ε₂ under 2, or under 5 if that zero is sharp. The strongest peak of energy loss can lie far higher. Over 8 eV ε₁ often grazes zero, so the plasmon can be many eV wide, and another zero could have counted. Its energy hasn't been tested against measurement."], "structure": {"cell": {"a": 5.495, "c": 27.147}, "sites": [["Ca", "3a", 0, 0, 0], ["Ca", "6c", 0, 0, 0.2521], ["La", "3b", 0, 0, 0.5], ["Tl", "6c", 0, 0, 0.1234], ["Tl", "6c", 0, 0, 0.3745]], "relaxed_in": "r²SCAN", "starting_structure": "a calculated one from the Alexandria database"}, "values": {"unscreened_plasma_energy_of_free_electrons_eV": 4.76, "least_unscreened_plasma_energy_over_polarisations_eV": 4.71, "polarisation_of_plasmon_and_onset": "none, as they are those of the mean ε", "lowest_plasmon_eV": 10.51, "interband_onset_eV": null, "reflectance_percent": {"450 nm": 59, "550 nm": 59, "633 nm": 64, "650 nm": 65}, "permittivity_at_633_nm": {"ε1": -9.1, "ε2": 14}, "interband_ε2": {"0.5 eV": 55, "0.75 eV": 26, "1 eV": 22, "1.25 eV": 24, "1.5 eV": 20, "2 eV": 13, "3 eV": 7.4, "5 eV": 6.5}, "plasmonic_quality_−ε1/ε2_at_633_nm": 0.66, "colour_CIELAB": {"L*": 82, "a*": 3, "b*": 1, "C*": 3}, "sunlight_absorbed_by_an_opaque_piece_percent": 33, "daylight_through_a_10_nm_film_percent": 32, "width_of_hyperbolic_range_eV": 0.0, "absorption_of_a_small_sphere_in_water_um2_per_um3": {"400 to 700 nm": 23, "700 to 1350 nm": 5.5}, "mean_interband_ε2_from_800_to_2500_nm": 26}, "ground_state": {"method": "r²SCAN", "program": "dft", "energy_above_hull_meV_per_atom": 1, "magnetic_order": "none"}, "notes_on_the_results": {"notes": ["The free electrons' plasma energy is 4.76 eV (4.7 across c and 4.9 along c). With the transitions between bands, the lowest plasmon lies at 10.51 eV, where the mean ε₁ rises through zero and ε₂, with the free electrons' part, is 0.36.", "Up to 8 eV, the mean ε₂ of the transitions between bands has local peaks of 6.5 at 5.0 eV and 2.5 at 7.5 eV. It is already over 1 at 0.3 eV, the lowest energy that is looked at, so no onset is given. A clear window, in which it stays under 1 just above the plasmon, is looked for only where the plasmon lies under 5 eV.", "At 633 nm, depending on the polarisation, it reflects 63% across c and 67% along c, a contrast of 4 points.", "The absorption of a small sphere of it in water has no strong, clear peak between 0.5 and 5 eV, but rises to 79 μm² per μm³ by 5 eV. The sphere's plasmon needs ε₁ near −3.5 and a small ε₂."]}, "run_times": {"this_property": ["r²SCAN single point with independent-particle optics (8 atoms, 256 k-points, 140 bands, k·p interpolation between the k-points): 1.9 min on 4 vCPUs (Intel Xeon)."]}}